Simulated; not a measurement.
{"formula": "CoZn6", "space_group": "Cmmm", "property": "magnetic ground state among collinear orders", "method": {"name": "r²SCAN", "program": "dft", "known_error": "On metals of V to Ni other than oxides and halides in our tests, it told rightly whether a magnet has a net moment or is an antiferromagnet in 82 of 96, made strong magnets' net moments 14% too large on average, and gave moments to 13 of 22 that have no magnetic order. Its competing phases and elements may have used any of our builds. Put on one zero, their energies agreed within 0.13 meV per atom in nine of ten, but about one magnetic run in fifty ended in another state."}, "notes": ["The moments are spins alone, and a site's is that within a sphere whose radius is about 0.4 of its atom's shortest bond.", "r²SCAN puts the magnetic metals Cr, Fe and Co too low in energy beside many of their compounds, so one that has been made can seem unstable, most of all where that element is among its competing phases.", "Plain r²SCAN's moments in the antiferromagnetic metals that we tested were about right where the measured ones are large, but 1 to 2 μB too high where those are about 2 μB or less. Plain r²SCAN also gives moments, small or large, to many metals that have no magnetic order."], "caution": "Some of these results are doubtful; see the notes after them.", "values": {"magnetic_order": "antiferromagnetic", "kind_of_order_is_decided_in_this_method": true, "net_moment_μB_per_formula_unit": 0.0, "site_moments_μB": {"Co": [1.17, -1.17]}, "list_of_orders": [{"order": "the ground state's order (spins opposed in all of the Co–Co pairs at 3.91 Å and half at 5.05 Å)", "energy_meV_per_magnetic_atom": -7.5}, {"order": "parallel spins", "energy_meV_per_magnetic_atom": 0}, {"order": "spins opposed in all of the Co–Co pairs at 3.91 Å and all at 5.05 Å", "energy_meV_per_magnetic_atom": 1.7}, {"order": "spins opposed in all of the Co–Co pairs at 3.91 Å and none at 5.05 Å", "energy_meV_per_magnetic_atom": 9.0}]}, "structure": {"cell": {"a": 6.53, "b": 7.693, "c": 3.938}, "sites": [["Co", "2a", 0, 0, 0], ["Zn", "4e", 0.25, 0.25, 0], ["Zn", "4h", 0.3049, 0, 0.5], ["Zn", "4j", 0, 0.2039, 0.5]], "relaxed_in": "r²SCAN", "starting_structure": "a calculated one from the Alexandria database"}, "ground_state": {"method": "r²SCAN", "program": "dft", "energy_above_hull_meV_per_atom": 53}, "notes_on_the_results": {"notes": ["By their coarse meshes of k-points, the list's energies can be several meV off.", "The crystal's relaxation moved far from the starting structure.", "The crystal's relaxation began in space group Cmcm with 14 atoms in the primitive cell, and ended within 0.03 Å of the higher symmetry of space group Cmmm.", "Spins are opposed in all of the Co–Co pairs at 3.94 Å and in half at 5.05 Å. The spins form alternating (111) layers, 3.1 Å apart.", "This is the lowest state found from 11 collinear starts. The list's distances and energies, per Co, are from rougher runs with fewer k-points, on the structure relaxed from parallel spins. With the two compared states relaxed and with the full k-points, this state lies 10.8 meV per Co below parallel spins. The list leaves out further states, from +9.8 up."]}}